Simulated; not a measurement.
{"material": "amorphous Sb₁₆Si₁₆Se₆₈", "family": "infrared chalcogenide glasses", "design": {"base": "Se", "second": "Sb", "second_percent": 16, "third": "Si", "third_percent": 16, "fourth": null, "fourth_percent": 0}, "nominal_atomic_percent": {"Sb": 16.0, "Se": 68.0, "Si": 16.0}, "method": "One cell of this glass, which learned potentials quenched from the melt and DFT then relaxed. One cell's values scatter about the glass's. The melts were cooled under a load, which was chosen to bring six trial glasses near their measured densities. So fast a quench leaves more disorder than a real glass has, and the composition may really crystallise or unmix. The cells were relaxed in r²SCAN+rVV10 at one k-point, without spin, first by VASP and then more tightly by our DFT code, which moved this cell's atoms by up to 1.59 Å. The density, the neighbours, the spectrum and HSE06's levels are our DFT code's, of the cells as it left them. The moduli, the formation energy and any dielectric constant are VASP's, of the cells as VASP had left them. A cell counts as relaxed if no force is over 0.15 eV/Å. A learned potential proposes how the ions follow a strain or a field, and directions in which it slides are pinned. That can leave one cell's modulus a fifth too high. The moduli are Voigt's averages, an upper bound. Neighbours are counted within 0.4 Å of the sum of their covalent radii but not across four-membered rings, and their means are over the atoms. The mean bond length averages each kind of bond's median. The formation energy is from the elements' crystals and molecules, whose runs had their own cutoff and k-meshes, with no correction. The electrons' responses are plain r²SCAN's. The spectrum is our DFT code's, of independent electrons on a 2×2×2 mesh, with the empty bands raised by HSE06's shift. Tauc's line is fitted where α is 100,000 to 400,000 per cm. The index is at 1550 nm, from that spectrum alone. The index leaves out the defects' absorption, below the Tauc gap or under 0.25 eV in r²SCAN. From that cut up to the foot of the range of Tauc's fit, or to 0.2 eV above the cut if that is higher, ε₂ is capped by a curve of Tauc's form, (1 − cut/E)², which is scaled to meet the spectrum there, so that ε₂ falls to zero with no step. That shape is a choice. The cut, and the share of ε₂ that the cap keeps, are the whole glass's. A nearly gapless cell's index can be a fifth from the others'.", "check_against_measurements": {"summary": "Against measurements on chalcogenide films and glasses, this method's mean error, and its root-mean-square error in a change, were: density 3% low and 4% (32 cases, and 1 with no value); Young's modulus 14% low and 20% (32 cases); index 7% high and 11% (18 cases); dielectric constant κ 4% high and 24% (8 cases, and 2 with no value); Tauc gap 22% low and 29% (27 cases). Over amorphous materials of all sorts, they were 1% high and 2% for 50 bond lengths, and 1% high and 13% for 53 coordination numbers. Between like materials the Tauc gap did no better than predicting no change. There were too few cases to judge dielectric constant κ. No formation energy or thermal conductivity was compared. The check didn't have the cap on the spectrum, or our DFT code's relaxation, spectra and levels, so the errors with those are untested.", "properties": {"density": {"bar": "met", "least_change_taken_as_resolved": "10%"}, "Young's modulus": {"bar": "missed, with an error in a change of 20%, against a bar of 13% and 44% for predicting no change", "least_change_taken_as_resolved": "22%"}, "refractive index": {"bar": "missed, with an error in a change of 11%, against a bar of 3.5% and 22% for predicting no change", "least_change_taken_as_resolved": "13%"}, "mean bond length": {"bar": "missed, with an error in a change of 2.7% among films, against a bar of 2% and 22% for predicting no change", "least_change_taken_as_resolved": "4%"}, "mean coordination number": {"bar": "missed, with an error in a change of 13% (15% among films), against a bar of 10% and 69% for predicting no change", "least_change_taken_as_resolved": "17%"}}, "failed": {"Tauc gap, between like materials": "an error in a change of 29%, against a bar of 9% and 24% for predicting no change"}}, "atoms_in_the_cell": {"Sb": 16, "Se": 68, "Si": 16}, "density_g_per_cm3": 4.229, "youngs_modulus_gpa": null, "mean_coordination": 2.5, "mean_bond_length_angstrom": 2.428, "formation_energy_ev_per_atom": -0.258, "refractive_index": 2.563, "tauc_gap_ev": 1.746, "bulk_modulus_gpa": null, "shear_modulus_gpa": null, "hse06_gap_between_levels_at_gamma_ev": null, "failures": ["It gave no response to a field. As VASP had left it, its gap in r²SCAN is under 0.25 eV, which is too narrow for a finite field."], "structure_from_the_learned_potential": {"cubic_cell_side_angstrom": 14.384, "positions_angstrom": {"Sb": [[5.422, 1.09, 12.59], [1.259, 12.115, 1.002], [6.942, 14.328, 6.777], [0.922, 0.217, 11.536], [8.44, 3.964, 5.174], [12.249, 1.168, 8.469], [5.154, 7.166, 5.797], [8.905, 7.3, 2.113], [4.024, 11.907, 3.688], [9.817, 6.476, 7.934], [9.839, 12.528, 7.617], [3.032, 13.836, 7.791], [10.049, 9.953, 4.32], [8.475, 9.354, 13.01], [1.367, 9.139, 4.292], [6.106, 3.997, 8.11]], "Se": [[5.9, 4.327, 10.749], [10.059, 0.769, 11.787], [12.145, 9.092, 7.399], [14.041, 10.248, 14.275], [13.674, 3.606, 0.99], [3.016, 12.51, 10.045], [0.716, 7.818, 6.599], [13.28, 13.045, 10.889], [6.669, 13.26, 11.945], [10.895, 10.304, 1.847], [13.699, 8.204, 2.998], [3.392, 2.662, 9.957], [10.529, 0.479, 6.672], [7.344, 2.909, 11.873], [8.947, 6.162, 10.328], [13.055, 3.322, 7.207], [5.345, 4.451, 4.926], [8.45, 3.042, 7.747], [10.042, 7.406, 4.597], [8.337, 12.5, 5.491], [9.793, 11.489, 11.353], [6.31, 9.779, 0.224], [5.029, 12.596, 6.667], [4.967, 1.074, 9.166], [11.552, 8.036, 12.345], [12.184, 10.719, 5.713], [12.334, 6.221, 9.049], [2.408, 3.614, 2.513], [2.613, 3.656, 13.224], [12.386, 13.515, 14.369], [6.553, 9.965, 4.045], [6.647, 8.963, 11.177], [2.351, 6.245, 10.783], [13.904, 1.41, 3.872], [1.338, 1.662, 9.387], [10.011, 2.113, 0.915], [14.064, 14.245, 7.095], [3.683, 13.345, 13.736], [0.644, 9.577, 10.105], [1.352, 6.654, 0.147], [1.652, 11.455, 6.868], [5.035, 6.395, 13.558], [3.898, 9.098, 8.919], [11.368, 4.578, 12.49], [13.434, 1.964, 12.189], [10.873, 3.198, 4.459], [6.516, 9.46, 6.311], [10.684, 13.958, 3.212], [8.406, 6.616, 13.629], [2.971, 10.301, 1.78], [8.738, 12.99, 0.291], [2.625, 6.853, 3.73], [2.181, 4.697, 7.024], [5.748, 4.856, 2.637], [14.048, 11.924, 3.146], [11.227, 6.21, 1.484], [2.889, 14.194, 2.841], [9.949, 9.122, 8.244], [5.818, 1.573, 0.745], [3.163, 9.493, 12.65], [7.847, 13.396, 9.024], [7.653, 1.771, 3.961], [5.998, 7.748, 3.278], [13.794, 5.078, 4.473], [6.77, 6.542, 7.816], [8.064, 4.786, 2.235], [6.07, 12.79, 2.409], [2.208, 2.6, 5.951]], "Si": [[13.189, 10.159, 1.978], [2.874, 5.931, 12.988], [14.363, 1.876, 6.066], [1.284, 6.034, 5.375], [0.205, 3.435, 3.077], [12.174, 0.097, 12.312], [11.139, 6.243, 10.932], [10.672, 6.382, 13.702], [2.573, 8.509, 10.673], [9.807, 1.687, 3.164], [1.388, 4.414, 0.613], [5.271, 8.642, 12.961], [8.907, 13.227, 12.393], [10.486, 14.263, 0.973], [4.582, 14.116, 1.248], [2.227, 10.7, 8.869]]}}, "structure_relaxed_by_dft": {"cubic_cell_side_angstrom": 14.503, "positions_angstrom": {"Sb": [[5.015, 1.267, 13.064], [1.293, 12.084, 0.881], [6.98, 14.253, 6.974], [1.151, 0.697, 11.61], [8.614, 4.128, 4.892], [12.391, 1.494, 8.521], [4.747, 6.674, 6.012], [9.211, 7.354, 2.134], [4.087, 11.858, 3.676], [9.2, 6.365, 7.844], [10.477, 12.944, 7.612], [3.256, 13.827, 8.13], [10.028, 9.998, 4.156], [8.088, 9.408, 13.307], [1.239, 9.215, 4.415], [6.622, 3.379, 8.365]], "Se": [[6.645, 3.921, 10.938], [10.402, 0.788, 11.753], [11.517, 9.326, 7.499], [14.117, 10.365, 14.321], [13.74, 3.49, 0.967], [2.833, 12.526, 10.309], [0.457, 7.805, 6.572], [13.818, 13.41, 11.083], [7.579, 13.023, 10.789], [11.009, 10.489, 1.753], [13.756, 8.383, 2.984], [3.756, 2.756, 9.959], [10.632, 0.86, 6.699], [7.379, 2.143, 12.259], [8.623, 6.841, 10.278], [13.249, 3.523, 7.142], [5.249, 4.438, 4.709], [9.227, 3.688, 7.831], [10.53, 7.455, 4.419], [8.626, 12.583, 5.85], [10.982, 11.614, 11.295], [5.996, 9.456, 0.39], [5.398, 12.366, 7.551], [5.038, 0.741, 9.817], [11.584, 8.012, 12.28], [11.961, 10.882, 5.698], [11.824, 6.349, 8.769], [2.387, 3.613, 2.441], [2.416, 3.666, 13.207], [12.542, 13.959, 14.498], [6.627, 9.752, 5.901], [6.336, 9.405, 11.385], [1.731, 6.307, 10.867], [14.042, 1.386, 3.922], [1.634, 1.891, 9.328], [9.773, 2.084, 0.694], [14.198, 0.034, 7.302], [4.794, 13.206, 13.743], [0.359, 9.713, 10.129], [1.33, 6.641, 0.194], [1.732, 11.579, 6.973], [4.85, 6.35, 13.089], [3.655, 9.079, 9.113], [10.88, 4.602, 12.161], [13.64, 2.274, 12.177], [10.93, 3.32, 4.02], [7.571, 9.166, 7.985], [10.425, 14.009, 2.945], [8.293, 6.794, 13.653], [2.995, 10.301, 1.834], [8.824, 13.034, 14.205], [2.622, 7.013, 3.784], [2.233, 4.749, 6.952], [5.686, 5.249, 2.548], [14.233, 12.127, 2.977], [11.279, 6.143, 1.16], [3.158, 14.086, 2.712], [9.69, 10.168, 8.73], [5.76, 1.613, 1.07], [2.797, 9.438, 12.815], [8.624, 14.352, 9.107], [7.743, 1.823, 4.093], [6.633, 7.799, 4.59], [13.92, 5.119, 4.334], [6.179, 5.947, 8.197], [8.019, 4.953, 2.196], [6.362, 12.596, 2.647], [2.22, 2.647, 5.868]], "Si": [[13.285, 10.32, 1.923], [2.609, 5.938, 12.942], [14.502, 1.953, 6.098], [1.208, 6.083, 5.349], [0.202, 3.385, 3.039], [12.528, 0.298, 12.362], [10.818, 6.449, 10.763], [10.564, 6.394, 13.529], [2.194, 8.533, 10.77], [9.74, 1.686, 2.952], [1.303, 4.379, 0.567], [4.944, 8.663, 13.028], [9.579, 13.126, 12.007], [10.413, 14.384, 0.676], [5.064, 14.001, 1.363], [2.068, 10.779, 9.004]]}}, "structure_as_vasp_had_left_it": {"cubic_cell_side_angstrom": 14.462, "positions_angstrom": {"Sb": [[5.463, 1.073, 12.451], [1.343, 12.072, 0.835], [6.821, 0.107, 6.831], [1.073, 0.349, 11.681], [8.414, 3.932, 5.169], [12.504, 1.112, 8.751], [5.229, 7.156, 5.902], [9.036, 7.456, 2.122], [4.007, 12.163, 3.571], [10.119, 6.299, 7.948], [9.765, 12.485, 8.085], [2.924, 13.975, 7.931], [9.985, 10.256, 4.06], [8.375, 9.182, 12.964], [1.345, 9.179, 4.482], [6.043, 4.014, 8.128]], "Se": [[6.005, 4.342, 10.773], [10.265, 0.806, 11.911], [11.931, 9.172, 7.183], [14.207, 10.167, 14.383], [13.682, 3.617, 1.098], [2.946, 12.578, 10.144], [0.612, 7.842, 6.689], [13.557, 13.164, 11.128], [7.07, 13.378, 11.237], [11.068, 10.439, 1.656], [13.638, 8.414, 3.259], [3.388, 2.741, 10.111], [10.587, 0.325, 7.165], [7.465, 2.816, 11.732], [9.136, 6.028, 10.282], [13.029, 3.245, 7.293], [5.307, 4.591, 4.862], [8.407, 3.066, 7.735], [10.09, 7.752, 4.547], [8.324, 12.69, 5.842], [10.296, 11.611, 11.097], [6.353, 9.665, 0.14], [5.029, 12.761, 6.925], [4.877, 1.105, 9.226], [11.649, 8.065, 12.425], [11.798, 11.086, 5.879], [12.533, 6.284, 9.143], [2.357, 3.681, 2.591], [2.526, 3.653, 13.365], [12.379, 13.582, 0.088], [6.755, 10.13, 4.548], [6.542, 8.872, 11.137], [2.183, 6.267, 10.887], [13.993, 1.381, 3.935], [1.302, 1.796, 9.509], [9.85, 1.984, 0.887], [14.133, 14.28, 7.15], [4.473, 13.057, 13.546], [0.568, 9.654, 10.164], [1.292, 6.67, 0.205], [1.691, 11.489, 6.907], [4.944, 6.383, 13.577], [3.797, 9.091, 8.98], [11.538, 4.603, 12.583], [13.628, 1.998, 12.457], [10.787, 2.969, 4.451], [6.605, 9.493, 6.733], [10.311, 13.819, 3.117], [8.467, 6.594, 13.584], [3.104, 10.39, 1.805], [8.69, 12.896, 14.384], [2.626, 6.922, 3.899], [2.152, 4.708, 7.115], [5.743, 5.096, 2.586], [14.276, 12.109, 2.986], [11.265, 6.241, 1.476], [3.117, 14.349, 2.403], [9.812, 8.943, 8.215], [6.032, 1.527, 0.499], [3.098, 9.499, 12.717], [8.202, 14.34, 9.29], [7.471, 1.792, 3.957], [6.174, 8.035, 3.542], [13.829, 5.079, 4.571], [6.874, 6.496, 7.83], [8.073, 4.973, 2.271], [6.275, 12.794, 2.485], [2.137, 2.618, 6.012]], "Si": [[13.335, 10.261, 2.007], [2.76, 5.924, 13.081], [14.384, 1.852, 6.142], [1.229, 6.046, 5.487], [0.166, 3.436, 3.17], [12.374, 0.128, 12.504], [11.293, 6.264, 11.017], [10.753, 6.397, 13.75], [2.461, 8.526, 10.744], [9.615, 1.554, 3.141], [1.313, 4.43, 0.685], [5.195, 8.603, 12.965], [9.243, 13.205, 12.177], [10.336, 14.213, 0.865], [4.978, 14.046, 1.025], [2.184, 10.764, 8.933]]}}, "notes_on_the_results": {"why_null": "Values of hse06_gap_between_levels_at_gamma_ev, youngs_modulus_gpa, bulk_modulus_gpa and shear_modulus_gpa that aren't known to be sound are left out."}, "run_times": ["melt and quench on a learned NEP in LAMMPS, and an anneal on PET-MAD-S 1.6, 6 runs (100 atoms): 986 to 1,077 s each on 4 vCPUs (AMD EPYC).", "r²SCAN+rVV10 relaxation in our DFT code, 6 runs (100 atoms): 86 to 406 s each on 8 vCPUs (AMD EPYC, Intel Xeon).", "r²SCAN optical spectrum and HSE06 levels in our DFT code, 6 runs (100 atoms): 93 to 192 s each on 16 vCPUs (AMD EPYC, Intel Xeon)."]}